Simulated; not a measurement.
{"material": "amorphous Zn₄₈Sn₂₈Si₁₈In₆ oxide", "family": "amorphous oxide semiconductors", "design": {"base": "Zn", "second": "In", "second_percent": 6, "third": "Si", "third_percent": 18, "fourth": "Sn", "fourth_percent": 28}, "nominal_atomic_percent": {"In": 2.41, "O": 59.84, "Si": 7.23, "Sn": 11.24, "Zn": 19.28}, "method": "One cell of this glass, which learned potentials quenched from the melt and DFT then relaxed. One cell's values scatter about the glass's. Springs kept the hot anions from pairing. So fast a quench leaves more disorder than a real glass has, and the composition may really crystallise or unmix. VASP then calculated the cells in r²SCAN+rVV10 at one k-point, without spin. A cell counts as relaxed if no force is over 0.15 eV/Å. A learned potential proposes how the ions follow a strain or a field, and directions in which it slides are pinned. That can leave one cell's modulus a fifth too high. The moduli are Voigt's averages, an upper bound. Neighbours are counted within 1.32 times the cation's usual distance to its three nearest anions, and their means are over the cations. The mean bond length averages each kind of bond's median. The formation energy is from the elements' crystals and molecules, whose runs had their own cutoff and k-meshes, with no correction. The electrons' responses are plain r²SCAN's. ε∞ is from our DFT code, by perturbation theory on a 3×3×3 mesh, with the cells as VASP had relaxed them. The ions' part of κ is VASP's, with Born charges from a finite field at one k-point. The spectrum is VASP's, of independent electrons on a 3×3×3 mesh, with the empty bands raised by HSE06's shift. Tauc's line is fitted where α is 30,000 to 200,000 per cm, and no gap is given where it ends well below the cells' lowest transitions. The index is at 633 nm, from our DFT code's ε∞, with that spectrum's dispersion.", "check_against_measurements": {"summary": "Against measurements on dense films and bulk glasses of oxides and oxynitrides, this method's mean error, and its root-mean-square error in a change, were: density 1% low and 5% (45 cases); Young's modulus 18% low and 21% (29 cases); index 1% high and 3% (34 cases); dielectric constant κ 3% low and 37% (76 cases); Tauc gap 13% low and 23% (31 cases, and 1 with no value). Over amorphous materials of all sorts, they were 1% high and 2% for 50 bond lengths, and 1% high and 13% for 53 coordination numbers. No formation energy or thermal conductivity was compared. Those cases had ε∞ from VASP's finite field at one k-point, so the index and κ with our DFT code's ε∞ haven't been compared with measurements.", "properties": {"density": {"bar": "met", "least_change_taken_as_resolved": "12%"}, "Young's modulus": {"bar": "missed, with an error in a change of 21% (23% among films), against a bar of 11% and 64% for predicting no change", "least_change_taken_as_resolved": "26%"}, "refractive index": {"bar": "missed, with an error in a change of 4.1% among films, against a bar of 3.5% and 19% for predicting no change", "least_change_taken_as_resolved": "7%"}, "dielectric constant κ": {"bar": "missed, with an error in a change of 37% (45% among films), against a bar of 15% and 90% for predicting no change", "least_change_taken_as_resolved": "57%"}, "mean bond length": {"bar": "missed, with an error in a change of 2.7% among films, against a bar of 2% and 22% for predicting no change", "least_change_taken_as_resolved": "4%"}, "mean coordination number": {"bar": "missed, with an error in a change of 13% (15% among films), against a bar of 10% and 69% for predicting no change", "least_change_taken_as_resolved": "17%"}}}, "atoms_in_the_cell": {"In": 4, "O": 61, "Si": 7, "Sn": 11, "Zn": 19}, "density_g_per_cm3": 5.416, "youngs_modulus_gpa": 88.681, "mean_coordination": 4.829, "mean_bond_length_angstrom": 1.983, "formation_energy_ev_per_atom": -1.923, "static_dielectric_constant": 12.32, "refractive_index": 1.982, "bulk_modulus_gpa": 76.946, "shear_modulus_gpa": 33.902, "electronic_dielectric_constant": 3.769, "hse06_gap_between_levels_at_gamma_ev": 2.53, "failures": [], "structure_from_the_learned_potential": {"cubic_cell_side_angstrom": 10.88, "positions_angstrom": {"In": [[2.304, 4.023, 3.174], [4.652, 9.973, 8.882], [4.692, 6.634, 5.674], [10.116, 9.157, 4.418]], "O": [[6.301, 7.246, 10.066], [0.27, 4.171, 9.808], [1.917, 1.317, 0.172], [10.342, 6.996, 5.172], [2.407, 8.278, 7.493], [3.872, 8.151, 9.625], [4.935, 10.307, 3.764], [8.879, 4.897, 4.958], [3.184, 0.607, 8.884], [2.275, 5.713, 8.651], [2.787, 3.265, 9.503], [6.807, 4.304, 1.481], [0.495, 4.741, 4.064], [0.081, 7.396, 8.11], [2.732, 6.118, 5.366], [9.564, 2.406, 5.443], [4.501, 1.973, 10.819], [3.483, 5.7, 2.484], [5.489, 3.232, 8.163], [7.592, 2.88, 3.663], [5.915, 10.662, 10.333], [7.301, 3.31, 6.296], [1.336, 8.729, 5.091], [7.119, 2.181, 10.341], [1.526, 3.893, 1.309], [10.367, 9.09, 2.198], [3.04, 10.73, 5.753], [10.454, 1.507, 9.939], [9.617, 6.263, 2.727], [1.973, 0.022, 2.867], [8.08, 9.512, 3.921], [6.245, 7.926, 5.269], [0.935, 2.199, 7.04], [4.741, 1.803, 5.276], [6.45, 6.558, 2.751], [0.223, 5.043, 6.806], [9.093, 9.696, 6.353], [4.215, 3.203, 2.835], [5.398, 4.886, 4.827], [5.237, 6.045, 7.614], [8.45, 1.251, 8.066], [1.761, 2.275, 4.344], [0.164, 10.418, 7.838], [4.229, 7.873, 3.745], [4.487, 7.655, 1.144], [0.062, 0.236, 4.701], [4.249, 5.567, 10.394], [6.198, 1.363, 1.735], [0.031, 1.756, 2.435], [8.763, 0.854, 1.129], [1.273, 9.416, 10.342], [1.249, 6.829, 0.198], [2.242, 8.312, 2.42], [8.271, 7.393, 7.556], [3.104, 3.761, 6.96], [8.801, 9.519, 9.751], [8.952, 6.697, 0.158], [8.246, 4.74, 8.624], [9.397, 3.685, 0.911], [7.048, 9.051, 1.552], [5.8, 9.927, 7.219]], "Si": [[3.5, 7.308, 2.368], [5.911, 1.229, 0.122], [4.772, 7.109, 10.528], [8.315, 3.314, 5.037], [3.115, 1.75, 10.068], [0.885, 1.065, 3.585], [10.081, 5.713, 4.143]], "Sn": [[6.358, 8.555, 3.351], [1.272, 6.947, 6.322], [5.437, 4.786, 2.857], [7.436, 2.885, 8.335], [9.636, 8.904, 8.102], [1.277, 3.864, 8.103], [0.219, 2.566, 0.593], [2.949, 9.57, 4.048], [4.112, 4.665, 8.528], [7.903, 2.577, 1.665], [1.802, 7.731, 9.367]], "Zn": [[9.938, 0.911, 6.722], [5.329, 3.421, 6.059], [9.304, 5.777, 7.087], [4.994, 1.468, 3.313], [7.31, 8.967, 6.394], [0.352, 3.335, 5.456], [6.939, 6.337, 8.474], [1.636, 9.959, 6.752], [1.988, 5.077, 10.806], [9.444, 4.995, 10.24], [8.595, 10.143, 2.099], [10.52, 7.32, 1.252], [1.181, 9.674, 1.362], [5.09, 0.017, 5.802], [0.911, 0.221, 9.514], [8.744, 0.603, 9.997], [7.738, 8.319, 10.828], [2.837, 1.912, 6.083], [7.957, 5.942, 1.676]]}}, "structure_relaxed_by_dft": {"cubic_cell_side_angstrom": 10.862, "positions_angstrom": {"In": [[2.315, 4.054, 3.234], [4.616, 9.955, 8.85], [4.671, 6.631, 5.659], [10.103, 9.127, 4.401]], "O": [[6.294, 7.205, 10.066], [0.293, 4.183, 9.827], [1.915, 1.303, 0.19], [10.311, 6.979, 5.188], [2.421, 8.242, 7.457], [3.861, 8.132, 9.607], [4.932, 10.278, 3.746], [8.835, 4.898, 4.947], [3.161, 0.623, 8.858], [2.274, 5.72, 8.55], [2.776, 3.272, 9.507], [6.782, 4.307, 1.433], [0.47, 4.735, 4.058], [0.084, 7.378, 8.102], [2.717, 6.052, 5.313], [9.521, 2.391, 5.395], [4.495, 1.973, 10.803], [3.48, 5.69, 2.453], [5.471, 3.224, 8.175], [7.532, 2.914, 3.64], [5.881, 10.625, 10.306], [7.267, 3.307, 6.288], [1.341, 8.686, 5.072], [7.107, 2.168, 10.317], [1.544, 3.866, 1.361], [10.368, 9.092, 2.19], [3.043, 10.692, 5.755], [10.452, 1.539, 9.917], [9.592, 6.287, 2.724], [1.984, 0.04, 2.864], [8.076, 9.509, 3.911], [6.232, 7.915, 5.259], [0.908, 2.19, 7.047], [4.744, 1.779, 5.277], [6.453, 6.552, 2.746], [0.21, 5.016, 6.798], [9.088, 9.674, 6.336], [4.21, 3.199, 2.858], [5.391, 4.887, 4.821], [5.224, 6.035, 7.597], [8.44, 1.253, 8.038], [1.755, 2.278, 4.359], [0.164, 10.394, 7.82], [4.206, 7.854, 3.749], [4.49, 7.659, 1.149], [0.085, 0.22, 4.716], [4.203, 5.561, 10.383], [6.193, 1.348, 1.728], [0.01, 1.75, 2.452], [8.759, 0.869, 1.12], [1.278, 9.397, 10.303], [1.281, 6.799, 0.201], [2.232, 8.311, 2.404], [8.253, 7.383, 7.556], [3.103, 3.724, 6.946], [8.788, 9.52, 9.735], [8.962, 6.712, 0.143], [8.245, 4.727, 8.607], [9.381, 3.695, 0.92], [7.041, 9.051, 1.545], [5.805, 9.906, 7.22]], "Si": [[3.489, 7.301, 2.36], [5.899, 1.213, 0.117], [4.759, 7.099, 10.518], [8.27, 3.317, 5.021], [3.105, 1.751, 10.062], [0.888, 1.069, 3.591], [10.043, 5.714, 4.139]], "Sn": [[6.352, 8.548, 3.342], [1.282, 6.897, 6.312], [5.446, 4.773, 2.851], [7.42, 2.883, 8.317], [9.625, 8.887, 8.093], [1.26, 3.853, 8.11], [0.221, 2.573, 0.617], [2.939, 9.554, 4.04], [4.096, 4.657, 8.507], [7.88, 2.584, 1.647], [1.8, 7.697, 9.343]], "Zn": [[9.906, 0.888, 6.679], [5.28, 3.418, 6.053], [9.28, 5.773, 7.066], [4.992, 1.463, 3.314], [7.307, 8.941, 6.388], [0.33, 3.322, 5.455], [6.927, 6.309, 8.47], [1.622, 9.924, 6.731], [2.058, 5.052, 0.002], [9.45, 5.006, 10.224], [8.599, 10.136, 2.083], [10.53, 7.318, 1.25], [1.198, 9.692, 1.342], [5.096, 10.852, 5.783], [0.913, 0.233, 9.482], [8.748, 0.618, 9.971], [7.722, 8.32, 10.801], [2.83, 1.885, 6.089], [7.948, 5.943, 1.646]]}}, "run_times": ["r²SCAN response to a field in our DFT code, 4 runs (97 to 102 atoms): 25 to 38 s each on one H100."]}